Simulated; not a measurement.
{"formula": "Ca2In6Sn", "space_group": "P-3m1", "property": "orbital make-up of the electronic states", "method": {"name": "r²SCAN, with Löwdin's projections of the states", "program": "our DFT code", "known_error": "In our tests on 61 crystals, our DFT code and VASP agreed within 0.05 eV on a centre and 1 point on a share nine times in ten, but another choice of orbitals often changes a share by 10 to 60% of itself, and typically moves a centre by 0.1 eV, or by 0.3 for an early metal's d and 0.7 for a metal's p."}, "notes": ["Our DFT code projects the states on free atoms' orbitals, made orthogonal by Löwdin's method, and our own script averages over energy, so counts and shares are approximate.", "A shell's centre is the mean energy of the middle 80% of its filled states, over all its element's atoms, and its marks are the means around their 10% and 90% points. Its count includes its share of the bonds, so a formally empty shell has one too.", "Energies are from the Fermi level, and states are counted down to −17 eV. A shell may have gaps between its marks, so its centre is a mean and needn't be a level. Weight in a distant band can pull a mark far out, and the centre too.", "Densities of states are of both spins, and are converged to about 5%, except beside narrow peaks and in dips. Those at the Fermi level are averaged over about 0.1 eV, so beside a steep edge they take in its tail.", "The rest of the states lies in shells that aren't named, such as most elements' outer s, or in no orbital, as between the atoms. Most metals' empty p shells aren't projected on, so their neighbours' counts and shares take in part of that weight.", "The empty d shell of Ca is projected on for the shares, and not for the counts.", "The d shell of Ca is wide enough to take in part of the neighbours' states, so its weight at the Fermi level can be too high.", "These states are calculated without spin–orbit coupling, which would split In 5p and Sn 5p.", "The remaining notes are on the crystal's structure and ground state.", "r²SCAN puts grey tin, the reference for Sn, about 0.1 eV per atom too far below white tin, the metal (against the real difference in Mehl et al., arXiv:2010.07168). So a metal's formation energy can be about 0.1 eV too high for each Sn atom, as our fit to measured intermetallics also finds, with a wide scatter. That changes its energy above the hull only where elemental Sn is a competing phase."], "structure": {"cell": {"a": 6.636, "c": 6.477}, "sites": [["Ca", "2d", "1/3", "2/3", 0.1367], ["In", "6i", 0.1811, 0.8189, 0.6685], ["Sn", "1a", 0, 0, 0]], "relaxed_in": "r²SCAN", "starting_structure": "a calculated one from the Alexandria database"}, "values": {"filled_shells": {"In 5s": {"electrons_per_atom": 1.2, "centre_eV": -5.32, "lower_mark_eV": -8.7, "upper_mark_eV": -1.3}, "In 5p": {"electrons_per_atom": 2.2, "centre_eV": -3.04, "lower_mark_eV": -7.6, "upper_mark_eV": -0.5}, "Sn 5s": {"electrons_per_atom": 1.4, "centre_eV": -7.41, "lower_mark_eV": -9.6, "upper_mark_eV": -2.1}, "Sn 5p": {"electrons_per_atom": 2.8, "centre_eV": -3.33, "lower_mark_eV": -6.8, "upper_mark_eV": -0.9}}, "states_at_the_fermi_level_per_eV_per_atom": 0.39, "mean_states_per_eV_per_atom_in_ranges_from_the_fermi_level": {"−1.5 to 0 eV": 0.45, "−0.3 to 0 eV": 0.45, "0 to 0.3 eV": 0.38, "0 to 1.5 eV": 0.44}, "shares_at_the_fermi_level_percent": {"In 5p": 51, "Ca 3d": 18, "In 5s": 13, "Sn 5p": 5, "Sn 5s": 4, "the rest": 8}, "states_at_the_fermi_level_per_eV_per_atom_of_its_element": {"Ca 3d": 0.32, "In 5s": 0.078, "In 5p": 0.3, "Sn 5s": 0.16, "Sn 5p": 0.19}}, "ground_state": {"method": "r²SCAN", "program": "our DFT code", "energy_above_hull_meV_per_atom": 75, "magnetic_order": "none"}, "notes_on_the_results": {"notes": ["Within 1.5 eV of the Fermi level the density of states, per eV and atom and averaged over about 0.1 eV, is highest (0.59) at the upper end of that range. Within 1.5 eV of the Fermi level it is lowest (0.35) at +0.40 eV."]}, "run_times": {"this_property": ["Our DFT code, r²SCAN single point with density of states, 2 runs (9 atoms, 6×6×6 k-mesh, 1,440-point k-mesh for the density of states): 15 to 19 s each on 16 vCPUs (AMD EPYC).", "Of these, the runs added for the analysis of the shells (methods run: r²SCAN) used 5.1 vCPU-minutes.", "Of these, the runs added for the analysis of the Fermi level (methods run: r²SCAN) used 4.0 vCPU-minutes.", "A calculation may also rest on runs that weren't added for it."]}}